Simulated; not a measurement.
{"formula": "Ca5(BO3)3F", "space_group": "Cm", "property": "point defect", "of": {"defect": "Li on Ca's site", "site": ["Ca", "4b", 0.235, 0.1783, 0.6357]}, "method": {"name": "HSE06 supercell at one k-point, with the atoms held where r²SCAN left them after a search in PBEsol, and corrected for its size", "program": "VASP 6.6.1, with our DFT code for the band gap and the permittivities, and pydefect 0.10.1 for the correction", "known_error": "Only two deep acceptors' levels were checked, which were 0.06 and 0.13 eV deeper than measured; it binds localised holes less deeply than our study in r²SCAN, by up to 2 eV in the widest gaps."}, "notes": ["Charges from +1 to −1 were calculated, in a supercell of 72 atoms whose images lie 9.7 Å apart. There, at one mean-value k-point, away from Γ, VASP relaxed twelve defect structures with PBEsol, and then, with r²SCAN, the best at each charge that the defect held. A relaxation stops, often at its first step in the second functional, once it is predicted to gain under 4 meV more in the first or 8 meV in the second, and that gain is counted. One that runs out of steps may have up to 50 meV left. The size correction (after Kumagai and Oba) uses a static permittivity of 7.2 to 14.9 by axis. Of three sites it is on the one that is lowest at a charge of −1, by 0.02 and 0.07 eV in PBEsol. Its other charges were started only there, and on another site its levels may differ.", "Only the nearest neighbours are listed, so longer bonds may be left out.", "The remaining notes are on the crystal's structure and ground state.", "The gap in r²SCAN is typically 20 to 30% too narrow, by our tests."], "caution": "Some of these results are doubtful; see the notes after them.", "structure": {"cell": {"a": 8.122, "b": 16.041, "c": 3.534, "beta": 100.77}, "sites": [["Ca", "2a", 0, 0, 0], ["Ca", "4b", 0.112, 0.3824, 0.2933], ["Ca", "4b", 0.235, 0.1783, 0.6357], ["B", "2a", 0.3542, 0, 0.6758], ["B", "4b", 0.4194, 0.304, 0.0495], ["O", "2a", 0.1822, 0, 0.5869], ["O", "4b", 0.0569, 0.1453, 0.06], ["O", "4b", 0.2639, 0.3272, 0.8476], ["O", "4b", 0.4321, 0.2282, 0.2368], ["O", "4b", 0.4413, 0.0742, 0.7212], ["F", "2a", 0.7952, 0, 0.3928]], "relaxed_in": "r²SCAN", "starting_structure": "a measured one from the Crystallography Open Database"}, "values": {"host_band_gap_eV": 6.04, "stable_charges": [0, -1], "further_charges_may_be_stable": true, "transition_levels": [{"charges": "0/-1", "above_valence_band_eV": 0.8, "below_conduction_band_eV": 5.24}]}, "ground_state": {"method": "r²SCAN", "program": "our DFT code", "energy_above_hull_meV_per_atom": 4, "magnetic_order": "none"}, "notes_on_the_results": {"notes": ["VASP then ran HSE06 on two of the defect's structures and on the perfect cell, with the atoms held. Those are the states that were stable in r²SCAN or might become so, and the hybrid hasn't tested any other charge. The valence-band top is the perfect cell's highest level, moved by r²SCAN's step from its k-point to the true top, and the gap of 6.0 eV is HSE06's by our DFT code.", "As the Fermi level rises through the gap, the defect's charge goes from 0 to −1. (0/−1) lies 0.80 eV above the valence-band top and 5.24 eV below the conduction-band bottom. No positive state was found to be stable in the gap (but no starting structure put a second hole into the first one's distortion).", "Counting from the valence-band top, the study from r²SCAN's energies, in the same gap, has (0/−1) at 1.72 eV. That study's energy at a charge of 0 isn't plain r²SCAN's, whose self-interaction tends to spread a carrier. The trapped hole's energy is taken from its orbital, as calculated in the same structure without that carrier.", "At a charge of −1, it has 4 O at 2.02 to 2.35 Å and 1 B at 2.85 Å, where Ca had 6 O at 2.33 to 2.54 Å and 1 B at 2.76 Å (of which 2 O are now 2.94 to 3.09 Å away). At a charge of 0, with one unpaired electron and 65% of the atoms' spin on one O, it has 4 O at 1.93 to 2.54 Å and 1 B at 2.68 Å, where Ca had 6 O at 2.33 to 2.54 Å and 1 B at 2.76 Å (of which 2 O are now 2.89 to 3.22 Å away), and lies 0.3 Å off the site.", "With self-interaction taken out, the study in r²SCAN traps a hole 1.72 eV from the valence-band top, at a charge of 0. Methods can differ by half an eV or more on such a carrier, even on one structure.", "HSE06 often makes so wide a gap too narrow, by a few tenths of an eV or, in the widest, by over 2 eV, so levels may lie further from one edge or both than is given, and one just inside the true gap may be missed."]}, "run_times": {"this_property": ["Our DFT code, r²SCAN single point (18 atoms, 48 k-points): 20 s on 4 vCPUs (Intel Xeon).", "Our DFT code, HSE06 single point with band energies (18 atoms, 24 k-points, bands at 1 k-point): 33 s on 16 vCPUs (AMD EPYC).", "Our DFT code, r²SCAN single point with band energies (18 atoms, 81 k-points, bands at 4 k-points): 35 s on 4 vCPUs (Intel Xeon).", "Our DFT code, r²SCAN DFPT Γ-point phonons, permittivity and Born charges with their ground state (18 atoms, 48 k-points, further k-points of its own for the field's response): 5 s on one H100 GPU.", "pydefect, finite-size charge corrections, 28 runs: 2 to 6 s each on 4 vCPUs, summing to 90 s.", "Its runs, timed or not, include those on the perfect crystal, and the semilocal search for the defect's structures."]}}